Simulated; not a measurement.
{"formula": "CuNi5Te8", "space_group": "F-43m", "property": "electric field gradients and quadrupole couplings", "method": {"name": "r²SCAN", "program": "our DFT code", "known_error": "In our tests on 74 crystals, 83 quadrupole couplings of various elements lay typically 10% from the measured ones, and within 25% four times in five, though small ones can be far off."}, "notes": ["The gradients are for atoms at rest. Vzz is the tensor's principal value of largest size. A coupling is the size of eQVzz/h, for the isotope's tabulated quadrupole moment Q (Stone, IAEA, INDC(NDS)-0833, 2021). A site's number counts its element's sites in the structure's order.", "Spin–orbit coupling is left out, which can move the gradients at and beside Te. In our tests it moved some heavy elements' by next to nothing, and Bi's in Bi₂Se₃ by over half."], "caution": "Some of these results are doubtful; see the notes after them.", "values": {"sites": {"Cu": {"Vzz_1e21_V_per_m2": 0.0}, "Ni1": {"Vzz_1e21_V_per_m2": 0.0}, "Ni2": {"Vzz_1e21_V_per_m2": -2.39, "asymmetry": 0.0, "Vzz_axis": "along ⟨111⟩", "isotope": "61Ni", "quadrupole_coupling_size_MHz": 9.35, "highest_NQR_line_MHz": 4.68}, "Te1": {"Vzz_1e21_V_per_m2": -2.84, "asymmetry": 0.0}, "Te2": {"Vzz_1e21_V_per_m2": null}}}, "structure": {"cell": {"a": 10.732}, "sites": [["Cu", "4a", 0, 0, 0], ["Ni", "4c", 0.25, 0.25, 0.25], ["Ni", "16e", 0.625, 0.625, 0.625], ["Te", "16e", 0.3836, 0.3836, 0.3836], ["Te", "16e", 0.8644, 0.8644, 0.8644]], "relaxed_in": "r²SCAN", "starting_structure": "a calculated one from the Alexandria database"}, "ground_state": {"method": "r²SCAN", "program": "our DFT code", "energy_above_hull_meV_per_atom": 6, "magnetic_order": "none"}, "notes_on_the_results": {"notes": ["In 10²¹ V/m², Vzz comes out as −0.3 (asymmetry 0.00) at Te2. That isn't given as a value, since it changes much with the k-points.", "By Löwdin's projections, Ni2's d orbitals hold 8.83 electrons, and dxy + dx²−y² − (dxz + dyz)/2 − dz² is −0.04, with z along the axis of Vzz. These counts move charge from anions to cations, so they compare only between sites with like neighbours, and to about 0.03 electron. A positive imbalance makes Vzz more positive, but uneven p orbitals, which aren't counted, often outweigh it.", "The gradient at Ni2 is less sure than the known error says. In our repeats of gradients over 0.3 × 10²¹ V/m² that passed our other checks, our DFT code's and VASP's sizes differed by over a quarter at 17 of 48 sites of Ni and 12 of 44 of Ir, against 4% of all others.", "At Te1, a coarser mesh of k-points may change the gradient by up to a quarter, or by 0.04 × 10²¹ V/m² where it is small."]}, "run_times": {"this_property": ["Our DFT code, r²SCAN single point with electric field gradients, 2 runs (14 atoms): 27 s (7×7×7 k-mesh) and 54 s (9×9×9 k-mesh) on 4 vCPUs (AMD EPYC).", "Our DFT code, r²SCAN single point (14 atoms, 432 k-points): 52 s on 4 vCPUs (AMD EPYC).", "Together these used 8.9 vCPU-minutes."]}}